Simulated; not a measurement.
{"formula": "CeTiSbO6", "space_group": "P312", "property": "refractive index and optical absorption", "method": {"name": "r²SCAN+U by independent particles, moved to HSE06's gap, without excitons, local fields, phonons or spin–orbit coupling", "program": "dft", "known_error": "We have no test on magnets, and in our tests on 54 other crystals with direct gaps over 1.2 eV, it missed the refractive index measured below the gap by 3% on average."}, "notes": ["Spin–orbit coupling, which is left out, splits a partly filled f shell, and may change the gap and this spectrum markedly.", "The onsets share the error of HSE06's gap. We have no test on such magnets, and in our tests on 44 magnetic insulators of 3d metals HSE06 missed the measured gap by 0.7 eV on average.", "The remaining notes are on the crystal's structure and ground state.", "In our tests on UO₂, CeO₂ and CeF₃, the gap in r²SCAN+U was about 1 to 3 eV too narrow (against the measured gaps in Chen and Kaltsoyannis, J. Phys. Chem. C 126, 11426, 2022; Lukens et al., Chemical Science, 2023; and Itoh et al., Journal of Luminescence, 2009).", "r²SCAN+U can choose the wrong magnetic order, or give one to a crystal that really has none."], "caution": "Some of these results are doubtful; see the notes after them.", "values": {"refractive_index_at_long_wavelengths": 1.96, "electronic_permittivity": 3.84, "refractive_index_at_589_nm": 2.0, "refractive_index_at_589_nm_by_polarisation": {"across c": 2.02, "along c": 1.95}, "birefringence_at_long_wavelengths": 0.064, "birefringence_at_589_nm": 0.069, "abbe_number": null, "onset_of_direct_absorption_at_1_per_μm_eV": 5.09, "onset_above_band_gap_eV": 2.59, "onset_of_direct_absorption_at_10_per_μm_eV": 5.76, "direct_absorption_at_589_nm_per_μm": 0, "efficiency_of_an_ideal_solar_cell_0.5_μm_thick_by_direct_absorption_percent": 0.7}, "structure": {"cell": {"a": 5.224, "c": 5.122}, "sites": [["Ce", "1a", 0, 0, 0], ["Ti", "1d", "1/3", "2/3", 0.5], ["Sb", "1f", "2/3", "1/3", 0.5], ["O", "6l", 0.0016, 0.3728, 0.2872]], "relaxed_in": "r²SCAN+U (U = 1 eV on Ce and 1.4 eV on Ti)", "starting_structure": "a guess, made by putting other elements into another crystal's structure, and relaxing or resizing it with learned potentials"}, "ground_state": {"method": "r²SCAN+U", "program": "dft", "energy_above_hull_meV_per_atom": 0, "magnetic_order": "ferromagnetic", "kind_of_order_is_decided_in_this_method": false}, "notes_on_the_results": {"notes": ["Every transition is moved up by 1.64 eV, which makes the least direct gap 2.49 eV, as in HSE06. That is also its band gap.", "The transition across r²SCAN+U's least direct gap, at Γ, is forbidden or nearly so: its Kane energy 2|p|²/m is under 0.01 eV. No transition at that point up to 3.0 eV higher has a mean Kane energy of 1 eV.", "Direct absorption that is under 1 per μm, but can still matter in a thick piece, begins at the least direct gap of 2.49 eV.", "Some polarisation reaches 1 per μm at 5.05 eV, and at 5.55 eV all of them do, a spread of 0.50 eV. By axis, it is first reached at 5.05 eV across c and 5.55 eV along c. In between, the strongest absorption falls back to 0.56 per μm, at 5.19 eV.", "Up to 9 eV, the mean ε₂, smoothed by 0.1 eV, has peaks of 4.4 at 6.2 eV and 6.1 at 8.5 eV.", "The mean index rises by 0.0284 from 656 to 486 nm, for an Abbe number of 35.2, which doesn't count, since the crystal absorbs at or near those wavelengths.", "Sunlight (AM1.5G) offers 6.3 mA/cm² above the band gap of 2.49 eV, of which a film 500 nm thick on a mirror, with no reflection at its front, absorbs 0.4. With only the radiative loss of a perfect absorber with that gap, a film's efficiency would be 0.7%. That is as uncertain as the absorption near the edge.", "The shift exceeds the gap that it corrects, so the strength of the absorption near the edge is uncertain. Where that absorption is strong, the index is uncertain too, even at long wavelengths. In a magnet one shift for all transitions is crude, and those within an ion's own shell, which colour many such crystals, are missing. If p, d or f levels of Sb form a band edge, spin–orbit coupling mixes them, which can brighten a weak or forbidden transition, though not one that parity forbids, and can shrink the spread between polarisations. r²SCAN+U misplaces the f levels of Ce, so the transitions from or to them are unreliable.", "The remaining notes are on the crystal's structure and ground state.", "The magnetic order is undecided, since the lowest states are too close to rank with confidence."]}, "run_times": {"this_property": ["HSE06 single point with band energies (9 atoms, 4×4×4 k-mesh, bands at 1 k-point, spin-polarised): 72 s on 16 vCPUs (Intel Xeon).", "r²SCAN+U single point with independent-particle optics, 2 runs (9 atoms, 392 k-points, spin-polarised): 2.4 min (1 k-point for the optics, 30 empty bands) and 20 min (44 empty bands, k·p interpolation between the k-points) on 4 vCPUs (Intel Xeon).", "Together these used 1.8 vCPU-hours."]}}